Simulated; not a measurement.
{"formula": "ScAlTeO6", "space_group": "P-31c", "property": "Seebeck coefficient against doping and temperature", "of": {"carriers": "electrons"}, "method": {"name": "Boltzmann equation at a constant relaxation time, on r²SCAN's bands with spin–orbit coupling", "program": "The DFT code and BoltzTraP2 26.3.1", "known_error": "In our only tests with gaps over 1 eV in r²SCAN, on three oxides and TiCoSb, whose gaps reach 2.2 eV, it fell short of all 14 measured coefficients, typically by a third. Our checks add no k-points between the lines that a note describes, so a value can occasionally be off by several times what they show, above all where many bands cross near an edge, as in a supercell."}, "notes": ["Each mass is that of one parabolic band with as many electrons and the same conductivity or Seebeck coefficient.", "The values without an axis are for grains of all orientations side by side.", "While one sign of carrier conducts, the coefficient depends on how the relaxation time changes with energy, and not on its length. The second set of values has scattering in proportion to the density of states, which in doped crystals missed measurements by more, nearly always falling short, and sometimes had the wrong sign.", "Doping only moves the Fermi level in the static crystal's bands, which is crude at 10²¹ per cm³. Phonon drag and polarons are left out, and whether the crystal can be so doped or so heated isn't calculated.", "The remaining notes are on the crystal's structure and ground state.", "The gap in r²SCAN is typically 20 to 30% too narrow, by our tests."], "caution": "Some of these results are doubtful; see the notes after them.", "structure": {"cell": {"a": 4.957, "c": 9.149}, "sites": [["Sc", "2b", 0, 0, 0], ["Al", "2c", "1/3", "2/3", 0.25], ["Te", "2d", "2/3", "1/3", 0.25], ["O", "12i", 0.0026, 0.355, 0.1361]], "relaxed_in": "r²SCAN", "starting_structure": "a calculated one from the Alexandria database"}, "values": {"net_doping_per_cm3": [1e+18, 1e+19, 1e+20, 1e+21], "seebeck_coefficient_microvolt_per_K": {"300 K": [-620, -423, -231, -78], "600 K": [-710, -512, -315, -135], "900 K": [-759, -560, -363, -174]}, "seebeck_coefficient_with_scattering_by_density_of_states_microvolt_per_K": {"300 K": [-568, -370, -181, -35], "600 K": [-654, -456, -261, -89], "900 K": [-710, -512, -315, -135]}, "seebeck_coefficient_by_axis_microvolt_per_K": {"a": {"300 K": [-620, -423, -231, -76], "600 K": [-708, -510, -314, -133], "900 K": [-758, -560, -363, -174]}, "c": {"300 K": [-620, -423, -231, -82], "600 K": [-712, -514, -318, -138], "900 K": [-759, -561, -364, -173]}}, "conductivity_over_relaxation_time_1e18_per_ohm_m_s": {"300 K": [0.023, 0.23, 2.2, 19], "600 K": [0.019, 0.19, 1.9, 17], "900 K": [0.017, 0.17, 1.6, 15]}, "conductivity_over_relaxation_time_by_axis_1e18_per_ohm_m_s": {"a": {"300 K": [0.022, 0.22, 2.2, 19], "600 K": [0.019, 0.19, 1.8, 16], "900 K": [0.016, 0.16, 1.6, 14]}, "c": {"300 K": [0.024, 0.24, 2.4, 20], "600 K": [0.021, 0.21, 2.0, 18], "900 K": [0.018, 0.18, 1.8, 16]}}, "fermi_level_above_the_conduction_band_bottom_eV": {"300 K": [-0.12, -0.06, 0.0, 0.12], "600 K": [-0.3, -0.19, -0.06, 0.09], "900 K": [-0.51, -0.33, -0.15, 0.06]}, "conductivity_mass_in_electron_masses": {"300 K": [1.2, 1.2, 1.3, 1.5], "600 K": [1.5, 1.5, 1.5, 1.7], "900 K": [1.7, 1.7, 1.7, 1.9]}, "seebeck_mass_in_electron_masses": {"300 K": [2.7, 2.7, 2.7, 2.7], "600 K": [2.7, 2.7, 2.7, 2.6], "900 K": [2.6, 2.6, 2.6, 2.5]}, "highest_power_factor_over_relaxation_time_1e10_W_per_m_K2_s": {"300 K": 14, "600 K": 31, "900 K": 45}, "doping_at_that_power_factor_per_cm3": {"300 K": 3e+20, "600 K": 7e+20, "900 K": 1e+21}, "seebeck_coefficient_at_that_power_factor_microvolt_per_K": {"300 K": -143, "600 K": -162, "900 K": -174}, "gap_of_these_bands_eV": 4.01}, "ground_state": {"method": "r²SCAN", "program": "dft", "energy_above_hull_meV_per_atom": 24, "magnetic_order": "none"}, "notes_on_the_results": {"notes": ["The bands have a gap of 4.01 eV, against a gap of 4.00 eV without spin–orbit coupling.", "Within 0.3 eV of their bottom, the conduction bands have minima at M (3 valleys) and at H (2 valleys, 0.23 eV higher). Valleys with a barrier of under 15 meV between them count as one. Where two bands cross, the interpolation can make the crossing look like a valley.", "The sums count the calculated bands' states within 1.2 eV of the band edges, with BoltzTraP2's limit on the Fermi function's argument (fd._FD_XMAX) set to 60. For the second set, our script finds the mean squared velocity at each energy in bins of 0.005 meV, on up to eight randomly shifted k-meshes.", "BoltzTraP2 interpolated the bands from 417 k-points that symmetry leaves distinct, and misses further points near the edges by about 2 meV. The crystal's lattice planes lie up to 9.1 Å apart, so each k-point near a band edge was put on a line of 16 across the zone, at right angles to those planes. As a check, the sums were repeated with lines of half as many, and with a Fourier series that is smoother from one line to the next, each time with other random shifts. That changes the given tables of Seebeck coefficients and conductivities by 5% or less, with a coefficient's size taken as at least 86 μV/K and at most 500.", "The highest power factor is sought among the dopings of 10¹⁷ to 10²¹ per cm³ that give the coefficient the carriers' own sign, and leave the Fermi level within 0.5 eV of the gap. At 900 K it is still rising at one of those limits."]}, "run_times": {"this_property": ["r²SCAN+SOC single point with band energies, 2 runs (18 atoms, 75 k-points): 18 s (bands at 35 k-points) and 36 s (bands at 166 k-points) on 16 vCPUs.", "r²SCAN+SOC single point with band energies, 2 runs (18 atoms, 75 k-points, bands at 129 k-points): 55 s to 3.3 min each on 16 vCPUs (Intel Xeon).", "BoltzTraP2, band interpolation and Boltzmann transport, 3 runs (18 atoms, 14 bands): from 14 s (213 irreducible k-points) to 23 s (417 irreducible k-points) on 4 vCPUs (AMD EPYC), summing to 58 s.", "BoltzTraP2, band interpolation and search for valleys (18 atoms, 14 bands, 165 irreducible k-points): 2 s on 4 vCPUs (AMD EPYC).", "Together these used 86 vCPU-minutes."]}}